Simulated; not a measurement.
{"material": "amorphous Al₀.₈Sc₀.₂O₁.₀₉N₀.₂₇ on GaN", "family": "amorphous insulators on GaN and silicon carbide", "design": {"channel": "GaN", "host": "Al", "guest": "Sc", "share": 0.2, "nitrogen": 0.2}, "what": "one cell of amorphous Al₀.₈Sc₀.₂O₁.₀₉N₀.₂₇", "formula": "Al44Sc11N15O60", "method": "Quenched from the melt with the learned potential PET-MAD, which also gave the vibrations, and relaxed with its cell in r²SCAN (our DFT code). The gap with vibrations is from one snapshot, so its difference from the gap at rest is noisy. A gap is at Γ. It passes over one filled level for every 20 anions, and up to as many empty ones that are spread over fewer than ten atoms. The optical permittivity is from r²SCAN in VASP.", "check_against_measurements": {"summary": "Barriers for holes were compared with 18 photoemission values from three groups, mostly of simple oxides on GaN. A change of insulator within one group's values was 0.63 eV off, against 1.03 eV for predicting no change, but among the metal oxides alone it was hardly better than predicting no change. Barriers for electrons failed the same check (1.6 eV off, no better than no change), and oxynitrides, the interface's own dipole and the other properties are unchecked.", "properties": {"barrier for holes": {"bar": "missed, with an error in a change of 0.63 eV, where 0.5 was allowed and predicting no change gives 1.03", "least_change_taken_as_resolved": "0.65 eV"}}, "failed": {"barrier for electrons": "an error in a change of 1.63 eV, against a bar of 0.50 and 1.60 for predicting no change"}}, "known_limit": "Against 12 measured cases on GaN and SiC, ten of this method's conduction edges were within about 0.8 eV, as often high as low. MgO's was about 3 eV too low, and that of an oxide of Al and Ti 1.5 eV too high. So a change in the barrier for electrons between insulators was no better than predicting none.", "caveats": ["By our own rule, a cell is partly crystallised if its cations' strongest Bragg peak is over half a perfect crystal's. Glassy ones have 0.15 to 0.4 of it, and some lie between.", "The hybrid's gaps of these glasses can miss those of real films by about 2 eV either way. Silica's is 9.9 eV against a measured 8.9 (Afanas'ev and Stesmans, 2000), and MgO's barriers on GaN are 2.3 eV for holes and 0.1 for electrons, against a measured 1.2 and 2.8 (Supardan and colleagues, 2019)."], "quench_ps": 14.1, "partly_crystallised": false, "gap_ev": {"r2scan": 3.69, "hse06": 4.622, "dielectric_dependent_pbe0": 5.772, "dielectric_dependent_pbe0_with_vibrations": 5.787}, "cations": {"Al": {"anions_around": 4.295, "median_bond_angstrom": 1.82}, "Sc": {"anions_around": 5.909, "median_bond_angstrom": 2.141}}, "largest_force_left_ev_angstrom": 0.025, "structure_from_learned_potential": {"lattice_angstrom": [[11.505, 0.0, 0.0], [0.0, 11.505, 0.0], [0.0, 0.0, 11.505]], "sites_fractional": [["Al", 0.4153, 0.9397, 0.3459], ["Sc", 0.085, 0.5432, 0.0414], ["Al", 0.4582, 0.7871, 0.1213], ["O", 0.4215, 0.4712, 0.0848], ["O", 0.4138, 0.2477, 0.5099], ["Al", 0.9189, 0.7952, 0.9898], ["Al", 0.0266, 0.366, 0.8248], ["O", 0.2542, 0.7112, 0.7816], ["Al", 0.3573, 0.5599, 0.4832], ["Sc", 0.3503, 0.5339, 0.225], ["O", 0.0363, 0.2451, 0.2004], ["Al", 0.5571, 0.0223, 0.131], ["O", 0.268, 0.096, 0.6582], ["O", 0.8447, 0.61, 0.7707], ["Al", 0.1089, 0.5294, 0.2977], ["O", 0.2236, 0.1737, 0.3506], ["Al", 0.7266, 0.7335, 0.7655], ["O", 0.3963, 0.7899, 0.9764], ["N", 0.034, 0.4981, 0.4423], ["O", 0.6365, 0.292, 0.4311], ["O", 0.8806, 0.412, 0.0753], ["N", 0.797, 0.4357, 0.5528], ["Sc", 0.2521, 0.5241, 0.7586], ["Al", 0.3265, 0.6741, 0.9125], ["Al", 0.8093, 0.9484, 0.2015], ["N", 0.843, 0.8023, 0.1383], ["O", 0.0508, 0.2271, 0.7611], ["Al", 0.453, 0.3063, 0.7831], ["O", 0.0278, 0.7245, 0.6632], ["Sc", 0.0483, 0.689, 0.4831], ["N", 0.9173, 0.1884, 0.9786], ["O", 0.5663, 0.3302, 0.6771], ["Al", 0.2216, 0.774, 0.2619], ["O", 0.1026, 0.9542, 0.7641], ["O", 0.5703, 0.7022, 0.205], ["O", 0.414, 0.6301, 0.3628], ["Al", 0.3062, 0.0909, 0.0303], ["O", 0.266, 0.895, 0.3382], ["N", 0.6837, 0.211, 0.9272], ["O", 0.4289, 0.694, 0.5965], ["O", 0.8074, 0.1898, 0.6497], ["O", 0.6126, 0.3541, 0.1661], ["Al", 0.5484, 0.1294, 0.8996], ["Al", 0.9162, 0.9147, 0.4091], ["O", 0.3805, 0.0259, 0.4645], ["O", 0.8444, 0.0463, 0.825], ["Al", 0.3416, 0.7866, 0.6796], ["Al", 0.5621, 0.5909, 0.8384], ["Al", 0.0901, 0.8632, 0.6454], ["Sc", 0.0253, 0.0654, 0.8891], ["Al", 0.5603, 0.6172, 0.5863], ["Al", 0.8168, 0.2165, 0.8411], ["Al", 0.0582, 0.9591, 0.1507], ["O", 0.925, 0.7549, 0.3795], ["O", 0.1695, 0.665, 0.3565], ["Sc", 0.2946, 0.3808, 0.9876], ["O", 0.1853, 0.3081, 0.5589], ["Sc", 0.6689, 0.8758, 0.4849], ["O", 0.3274, 0.7111, 0.1724], ["O", 0.2374, 0.5602, 0.5849], ["Al", 0.9983, 0.6336, 0.7863], ["O", 0.999, 0.9322, 0.0074], ["O", 0.5195, 0.8468, 0.4057], ["Al", 0.9557, 0.7321, 0.2294], ["Al", 0.7348, 0.536, 0.4437], ["O", 0.562, 0.1202, 0.249], ["O", 0.7892, 0.2133, 0.2124], ["N", 0.8925, 0.2416, 0.4337], ["Al", 0.5073, 0.8779, 0.8989], ["Al", 0.757, 0.2786, 0.5295], ["O", 0.0523, 0.8829, 0.4935], ["Al", 0.5254, 0.3447, 0.533], ["Al", 0.7767, 0.485, 0.7022], ["N", 0.9886, 0.5817, 0.205], ["O", 0.8564, 0.3808, 0.8096], ["N", 0.0941, 0.3767, 0.9681], ["O", 0.6209, 0.983, 0.8423], ["O", 0.2329, 0.561, 0.9505], ["Sc", 0.7371, 0.0057, 0.684], ["O", 0.809, 0.4686, 0.33], ["Al", 0.9227, 0.1308, 0.5486], ["O", 0.5841, 0.7463, 0.8374], ["Al", 0.9905, 0.3009, 0.0581], ["Al", 0.6402, 0.2468, 0.2674], ["N", 0.6521, 0.663, 0.4592], ["Sc", 0.2085, 0.9995, 0.4737], ["Sc", 0.4508, 0.0962, 0.6043], ["O", 0.0697, 0.1039, 0.5544], ["O", 0.6333, 0.4977, 0.9393], ["Al", 0.5516, 0.3988, 0.0357], ["O", 0.7611, 0.9129, 0.3446], ["O", 0.7545, 0.5938, 0.1018], ["Al", 0.6951, 0.7356, 0.1165], ["Al", 0.2871, 0.2836, 0.434], ["O", 0.3083, 0.3633, 0.7881], ["Al", 0.8503, 0.5107, 0.1887], ["N", 0.6483, 0.58, 0.7078], ["Al", 0.9126, 0.4026, 0.4377], ["O", 0.7316, 0.833, 0.6503], ["O", 0.238, 0.8641, 0.5992], ["O", 0.0691, 0.4972, 0.7512], ["O", 0.4567, 0.9211, 0.2001], ["Al", 0.1834, 0.1859, 0.2054], ["O", 0.8014, 0.8231, 0.8894], ["O", 0.416, 0.5702, 0.8373], ["Al", 0.165, 0.4486, 0.5095], ["O", 0.39, 0.9073, 0.7712], ["O", 0.6073, 0.0237, 0.5725], ["O", 0.4637, 0.153, 0.7725], ["O", 0.0878, 0.814, 0.1943], ["N", 0.7251, 0.0198, 0.0842], ["Al", 0.9201, 0.174, 0.2852], ["O", 0.2196, 0.0723, 0.906], ["O", 0.5966, 0.8326, 0.0412], ["N", 0.9517, 0.0129, 0.2669], ["Al", 0.1495, 0.1928, 0.6502], ["O", 0.1855, 0.0442, 0.1378], ["O", 0.1933, 0.4833, 0.1766], ["Al", 0.2583, 0.9978, 0.7782], ["O", 0.2807, 0.2339, 0.0952], ["Sc", 0.8129, 0.5208, 0.9521], ["O", 0.4672, 0.3114, 0.9373], ["N", 0.2796, 0.4386, 0.392], ["Al", 0.7477, 0.9659, 0.9314], ["O", 0.8543, 0.9951, 0.5328], ["N", 0.4592, 0.044, 0.0025], ["Al", 0.5423, 0.7057, 0.3534], ["Al", 0.7714, 0.1735, 0.0575], ["N", 0.9775, 0.6543, 0.9445], ["O", 0.4893, 0.49, 0.5272]]}, "structure_after_r2scan": {"lattice_angstrom": [[11.416, 0.307, 0.284], [0.307, 11.498, -0.009], [0.284, -0.009, 11.524]], "sites_fractional": [["Al", 0.4287, 0.9661, 0.3339], ["Sc", 0.0852, 0.5451, 0.0403], ["Al", 0.4532, 0.7833, 0.1216], ["O", 0.4421, 0.4377, 0.1106], ["O", 0.4187, 0.2378, 0.5043], ["Al", 0.9208, 0.8009, 0.9938], ["Al", 0.0277, 0.3692, 0.8282], ["O", 0.2453, 0.7171, 0.7925], ["Al", 0.3629, 0.5606, 0.4897], ["Sc", 0.3583, 0.5276, 0.2385], ["O", 0.0261, 0.2413, 0.1993], ["Al", 0.5489, 0.0056, 0.1183], ["O", 0.2689, 0.1022, 0.6712], ["O", 0.8485, 0.6119, 0.7762], ["Al", 0.1045, 0.5306, 0.2924], ["O", 0.224, 0.1775, 0.3446], ["Al", 0.7328, 0.7367, 0.7692], ["O", 0.3946, 0.791, 0.9784], ["N", 0.0371, 0.4923, 0.4374], ["O", 0.6368, 0.2841, 0.4186], ["O", 0.8648, 0.4123, 0.0856], ["N", 0.7999, 0.4402, 0.5536], ["Sc", 0.267, 0.5296, 0.7524], ["Al", 0.3211, 0.678, 0.9196], ["Al", 0.8051, 0.9731, 0.2066], ["N", 0.8411, 0.8154, 0.145], ["O", 0.0513, 0.23, 0.7653], ["Al", 0.4774, 0.3162, 0.7603], ["O", 0.027, 0.7272, 0.6664], ["Sc", 0.0491, 0.6857, 0.4868], ["N", 0.897, 0.1968, 0.9811], ["O", 0.5991, 0.3172, 0.6427], ["Al", 0.226, 0.7719, 0.2645], ["O", 0.0863, 0.9591, 0.7646], ["O", 0.5693, 0.7078, 0.2081], ["O", 0.4094, 0.6388, 0.3687], ["Al", 0.2979, 0.0827, 0.0236], ["O", 0.2699, 0.8919, 0.3384], ["N", 0.6619, 0.2293, 0.9184], ["O", 0.421, 0.685, 0.6032], ["O", 0.8093, 0.1958, 0.6593], ["O", 0.6273, 0.2851, 0.1386], ["Al", 0.5463, 0.1246, 0.887], ["Al", 0.919, 0.9176, 0.4104], ["O", 0.3718, 0.029, 0.4643], ["O", 0.839, 0.0521, 0.8271], ["Al", 0.3379, 0.7861, 0.6889], ["Al", 0.5668, 0.5953, 0.8467], ["Al", 0.0826, 0.8659, 0.6473], ["Sc", 0.017, 0.0698, 0.894], ["Al", 0.5612, 0.6153, 0.5919], ["Al", 0.8088, 0.2213, 0.838], ["Al", 0.0619, 0.9544, 0.1513], ["O", 0.9256, 0.758, 0.3838], ["O", 0.1675, 0.6592, 0.3501], ["Sc", 0.3001, 0.3859, 0.0237], ["O", 0.1821, 0.306, 0.5537], ["Sc", 0.6685, 0.8697, 0.4848], ["O", 0.3304, 0.6988, 0.169], ["O", 0.2262, 0.572, 0.5782], ["Al", 0.0031, 0.6358, 0.7889], ["O", 0.9987, 0.9352, 0.0117], ["O", 0.5228, 0.8596, 0.3972], ["Al", 0.9559, 0.7388, 0.2314], ["Al", 0.7357, 0.5413, 0.448], ["O", 0.5382, 0.0881, 0.2634], ["O", 0.7811, 0.1639, 0.2332], ["N", 0.8908, 0.2412, 0.438], ["Al", 0.5015, 0.8835, 0.8993], ["Al", 0.7384, 0.2879, 0.5473], ["O", 0.0573, 0.8754, 0.4941], ["Al", 0.5187, 0.3423, 0.5165], ["Al", 0.7855, 0.4897, 0.7042], ["N", 0.9872, 0.5854, 0.2018], ["O", 0.8568, 0.3856, 0.811], ["N", 0.086, 0.3767, 0.9731], ["O", 0.6232, 0.983, 0.839], ["O", 0.2433, 0.5543, 0.9572], ["Sc", 0.74, 0.0051, 0.6808], ["O", 0.8097, 0.4718, 0.3306], ["Al", 0.923, 0.1359, 0.5525], ["O", 0.5922, 0.7492, 0.8486], ["Al", 0.9776, 0.3, 0.0602], ["Al", 0.6312, 0.2091, 0.2774], ["N", 0.6485, 0.6717, 0.4624], ["Sc", 0.206, 0.9918, 0.4679], ["Sc", 0.4447, 0.09, 0.603], ["O", 0.0722, 0.1022, 0.5569], ["O", 0.6355, 0.4929, 0.9437], ["Al", 0.5641, 0.3634, 0.0127], ["O", 0.763, 0.9279, 0.3522], ["O", 0.7563, 0.6071, 0.1019], ["Al", 0.6965, 0.7507, 0.1233], ["Al", 0.2919, 0.2761, 0.4312], ["O", 0.3624, 0.3958, 0.7002], ["Al", 0.8484, 0.5211, 0.1915], ["N", 0.6511, 0.5813, 0.7106], ["Al", 0.9151, 0.3977, 0.4379], ["O", 0.7411, 0.8313, 0.6507], ["O", 0.2371, 0.8756, 0.6154], ["O", 0.079, 0.4965, 0.756], ["O", 0.435, 0.9211, 0.1884], ["Al", 0.1769, 0.1817, 0.2048], ["O", 0.807, 0.8257, 0.8917], ["O", 0.4209, 0.5849, 0.8373], ["Al", 0.1713, 0.4501, 0.5081], ["O", 0.3899, 0.9053, 0.7724], ["O", 0.6074, 0.0168, 0.5754], ["O", 0.4773, 0.1639, 0.7597], ["O", 0.0934, 0.8082, 0.1911], ["N", 0.714, 0.027, 0.0777], ["Al", 0.9191, 0.1675, 0.2947], ["O", 0.2093, 0.0615, 0.9065], ["O", 0.593, 0.844, 0.0477], ["N", 0.9605, 0.0085, 0.2734], ["Al", 0.1468, 0.1931, 0.6471], ["O", 0.1848, 0.0399, 0.137], ["O", 0.2033, 0.4748, 0.1781], ["Al", 0.2449, 0.9906, 0.7725], ["O", 0.276, 0.2255, 0.0921], ["Sc", 0.8106, 0.5211, 0.9563], ["O", 0.4465, 0.338, 0.9139], ["N", 0.3016, 0.434, 0.3993], ["Al", 0.7476, 0.9685, 0.9289], ["O", 0.8625, 0.9996, 0.5381], ["N", 0.4547, 0.0418, 0.9905], ["Al", 0.5362, 0.7134, 0.3578], ["Al", 0.7434, 0.1866, 0.0612], ["N", 0.9846, 0.659, 0.9458], ["O", 0.5062, 0.4926, 0.5171]]}, "run_times": ["r²SCAN and HSE06 on the channel's crystal in our DFT code (4 atoms): 11 s on 16 vCPUs (Intel Xeon).", "melt, quench and vibrations of the glass with PET-MAD, 6 runs (130 atoms): 1,307 to 3,997 s each on 4 vCPUs (AMD EPYC, Intel Xeon).", "r²SCAN relaxation of the glass in our DFT code, 6 runs (130 atoms): 165 to 505 s each on 16 vCPUs (Intel Xeon).", "levels of the glass in our DFT code, once with HSE06 and twice with dielectric-dependent PBE0, 6 runs (130 atoms): 205 to 364 s each on 16 vCPUs (AMD EPYC, Intel Xeon).", "melt and quench of the insulator on the channel with PET-MAD, 10 runs (306 atoms): 1,041 to 4,025 s each on 16 vCPUs (AMD EPYC, Intel Xeon).", "r²SCAN relaxation of the stack in our DFT code, 10 runs (396 atoms): 287 to 646 s each on 16 vCPUs (AMD EPYC, Intel Xeon)."]}